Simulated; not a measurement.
{"formula": "Li2In2SiS6", "space_group": "Cc", "property": "the gap in a hybrid that is tuned to an exact condition in this crystal", "method": {"name": "an optimally tuned hybrid, starting from the crystal as relaxed in r²SCAN", "program": "Our DFT code; Quantum ESPRESSO 7.5 and the patched development version 8.0dev_s227 for the tuning; Wannier90 4.0.3", "run_in": "an optimally tuned hybrid with spin–orbit coupling", "in_general": "It is a PBE-based variant of Wing et al.'s hybrid (arXiv:2012.03278). Exact exchange has a share 1/ε∞ at long range. At short range it is tuned until removing an electron from a valence Wannier function costs its level's depth. Elements beyond Ni bring spin–orbit coupling. On 16 simple solids' measured cells, ours missed measured gaps by 0.13 eV on average, 0.4 at worst, allowing for omitted zero-point motion. Quantum ESPRESSO gives the energies, Wannier90 the function, pydefect the images' term and our DFT code the bands. Our own scripts find the share and the function's level and spread, and take spin–orbit coupling and off-mesh edges from a simpler hybrid.", "caveats": ["With r²SCAN's permittivity in place of a hybrid's, this version's gaps lay 0.1 eV under the published method's on average in 16 solids, and 0.3 eV under at most."]}, "notes": ["The crystal as relaxed in r²SCAN was calculated, with no atom moved, in a hybrid based on PBE whose share of exact exchange changes smoothly with the distance between electrons, from one value to another, and is half-way at 1.3 Å. That distance, set by a range parameter of 0.2 per bohr, is held fixed. Quantum ESPRESSO and Wannier90 tuned the share, and our DFT code gave the bands.", "The share at short range was tuned on a Wannier function of the topmost isolated valence bands (18 per formula unit), the one whose mean level was highest in a first trial. Its centre is at S, and its spread is 1.89 Å²."], "values": {"band_gap_by_the_optimally_tuned_hybrid_in_eV": 4.02, "excess_of_the_least_direct_gap_over_the_band_gap_by_the_optimally_tuned_hybrid_in_eV": 0, "tuned_share_of_exact_exchange_at_short_range_in_%": 32.6, "spread_of_the_Wannier_function_that_it's_tuned_on_in_Å²": 1.89}, "structure": {"cell": {"a": 12.17, "b": 7.077, "c": 12.15, "beta": 110.04}, "sites": [["Li", "4a", 0, 0.101, 0], ["Li", "4a", 0.2082, 0.2937, 0.6599], ["In", "4a", 0.0218, 0.4022, 0.3093], ["In", "4a", 0.344, 0.0694, 0.0046], ["Si", "4a", 0.2741, 0.2322, 0.2483], ["S", "4a", 0.0159, 0.2545, 0.4916], ["S", "4a", 0.2007, 0.2563, 0.0638], ["S", "4a", 0.2065, 0.0142, 0.7998], ["S", "4a", 0.2259, 0.4768, 0.3226], ["S", "4a", 0.3953, 0.2293, 0.6189], ["S", "4a", 0.4587, 0.2428, 0.3046]], "relaxed_in": "r²SCAN", "starting_structure": "a measured one from the Crystallography Open Database"}, "notes_on_the_results": {"notes": ["At long range the share is 21.4%, the inverse of the electronic permittivity, which by perturbation theory in r²SCAN is 4.68, the mean of the principal values 4.35, 4.68 and 5.01.", "In exact theory, taking an electron out of the highest filled level costs just that level's depth. A solid's bands are too spread out to show whether a hybrid obeys this, so it is asked of the function. In a cell of 66 atoms, with 0.39 eV added for the hole's periodic images, taking the electron out cost 0.08 eV more than the depth at a share of 29%, and 0.01 eV less than the depth at a share of 33%. A straight line through those gives the tuned share, 32.6%. An error of a tenth in the images' term would move that by 1.7 points.", "Band gap in the tuned hybrid, with spin–orbit coupling: 4.02 eV, direct, at Γ. Without the coupling the band gap is the same. The change that the coupling makes was found on a coarser k-mesh."]}, "run_times": {"this_calculation": ["Our DFT code, r²SCAN DFPT permittivity and Born charges with their ground state (22 atoms, 32 k-points, further k-points of its own for the field's response): 53 s on 16 vCPUs (AMD EPYC).", "pydefect, image-charge correction: 2 s on 4 vCPUs (AMD EPYC).", "Our DFT code, PBE-based global hybrid single point with band energies (22 atoms, 24 k-points, bands at 2 k-points): 3.2 min on 32 vCPUs (Intel Xeon).", "Our DFT code, PBE-based global hybrid single point with band energies (22 atoms, 15 k-points, bands at 5 k-points): 2.3 min on 16 vCPUs (AMD EPYC).", "Our DFT code, range-separated hybrid single point (22 atoms, 24 k-points): 60 s on 32 vCPUs (AMD EPYC).", "Our DFT code, range-separated hybrid single point (22 atoms, 15 k-points): 3.7 min on 16 vCPUs (Intel Xeon).", "Our DFT code, r²SCAN+SOC single point with band energies (22 atoms, 15 k-points, with a search for the band edges over many further k-points): 61 s on 16 vCPUs (AMD EPYC).", "Our DFT code, PBE-based global hybrid+SOC single point (22 atoms, 15 k-points): 25 min on 16 vCPUs (Intel Xeon)."]}}